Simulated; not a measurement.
{"formula": "Mg5PtAu6", "space_group": "Immm", "property": "optical response and colour of a metal", "method": {"name": "r²SCAN", "program": "dft", "known_error": "In our tests on 21 metals, its reflectance near 633 nm missed the measured one by 4 percentage points in the median, but by 19 to 28 in copper, TiN and AuAl₂, and in an earlier test by 38 in VN."}, "notes": ["The spectrum is that of independent particles, without local fields or spin–orbit coupling. The free electrons' damping isn't calculated, but taken as 0.1 eV. The transitions between bands are smeared by 0.1 eV, and their lifetimes, which would smooth peaks and dips, are left out.", "A reflectance is a flat surface's at normal incidence, and the colour is that of its mirror reflection in daylight. They and ε are means over polarisations. The film is free-standing and has that mean ε, and the sunlight is AM1.5G. The sphere is far smaller than the wavelength, and a value for a range is a mean over photon energy.", "r²SCAN puts the filled d bands of Au too high, so any transitions from them begin too low, in a true metal by some tenths of an eV.", "The lowest plasmon is taken as the first energy at which ε₁ rises through zero with an ε₂ under 2, or under 5 if that zero is sharp."], "structure": {"cell": {"a": 4.367, "b": 7.158, "c": 13.1}, "sites": [["Mg", "2a", 0, 0, 0], ["Mg", "4i", 0, 0, 0.3507], ["Mg", "4j", 0.5, 0, 0.1744], ["Pt", "2d", 0.5, 0, 0.5], ["Au", "4h", 0, 0.2734, 0.5], ["Au", "8l", 0, 0.2401, 0.1686]], "relaxed_in": "r²SCAN", "starting_structure": "a calculated one from the Alexandria database"}, "values": {"unscreened_plasma_energy_of_free_electrons_eV": 6.33, "least_unscreened_plasma_energy_over_polarisations_eV": 5.9, "polarisation_of_plasmon_and_onset": "along a", "lowest_plasmon_eV": null, "interband_onset_eV": null, "reflectance_percent": {"450 nm": 71, "550 nm": 72, "633 nm": 73, "650 nm": 74}, "permittivity_at_633_nm": {"ε1": -15, "ε2": 14}, "interband_ε2": {"0.5 eV": 106, "0.75 eV": 65, "1 eV": 50, "1.25 eV": 29, "1.5 eV": 20, "2 eV": 14, "3 eV": 6.4, "5 eV": 4.0}, "plasmonic_quality_−ε1/ε2_at_633_nm": 1.0, "colour_CIELAB": {"L*": 88, "a*": 0, "b*": 0, "C*": 1}, "sunlight_absorbed_by_an_opaque_piece_percent": 22, "daylight_through_a_10_nm_film_percent": 25, "width_of_hyperbolic_range_eV": 0.0, "absorption_of_a_small_sphere_in_water_um2_per_um3": {"400 to 700 nm": 16, "700 to 1350 nm": 2.5}, "mean_interband_ε2_from_800_to_2500_nm": 49}, "ground_state": {"method": "r²SCAN", "program": "dft", "energy_above_hull_meV_per_atom": 47, "magnetic_order": "none"}, "notes_on_the_results": {"notes": ["The free electrons' plasma energy is 6.33 eV (6.8 along a, 6.3 along b and 5.9 along c). The plasmon is given for light polarised along a, where the crystal conducts best. That polarisation's ε₁ first rises through zero at 7.76 eV, but with an ε₂ of 2.6 that is too damped to count as a plasmon. With such a loss a zero counts only if its width is under a fifth of its energy, and this one's width is more than that energy. That polarisation has no plasmon up to 22 eV.", "For light polarised along a, the ε₂ of the transitions between bands is already over 1 at 0.3 eV, the lowest energy that is looked at, so no onset is given.", "At 633 nm, by axis, ε is −17 + 13i along a, −11 + 15i along b and −16 + 15i along c. Depending on the polarisation, it reflects 77% along a, 67% along b and 74% along c, a contrast of 10 points.", "The absorption of a small sphere of it in water has no strong, clear peak between 0.5 and 5 eV, but rises to 95 μm² per μm³ by 5 eV. The sphere's plasmon needs ε₁ near −3.5 and a small ε₂.", "From 7.76 eV to 8 eV, the highest that is looked at, ε₁ is negative for one polarisation and positive for another. But to count as hyperbolic it has to be larger in size than ε₂ in both, and no such range is 0.05 eV wide. Within that stretch it comes nearest at 7.87 eV, where ε is 0.05 + 2.6i along a, −0.04 + 2.2i along b and −0.05 + 2.5i along c."]}, "run_times": {"this_property": ["r²SCAN single point with independent-particle optics (12 atoms, 288 k-points, 144-point k-mesh for the optics, 160 bands, k·p interpolation between the k-points): 2.9 min on 4 vCPUs (Intel Xeon)."]}}